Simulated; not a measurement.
{"formula": "Fe5Si3", "space_group": "Cmmm", "property": "electric field gradients and quadrupole couplings", "method": {"name": "r²SCAN", "program": "dft", "known_error": "In our tests on 74 crystals, none a known magnet or with a U, 83 quadrupole couplings lay typically 10% from the measured ones, but small ones can be far off, and in four salts with nearly degenerate d orbitals Fe's Mössbauer splittings were mostly 1.6 to 3 times too large."}, "notes": ["The gradients are for atoms at rest. Vzz is the tensor's principal value of largest size. A site's number counts its element's sites in the structure's order.", "The gradients are those of the magnetic state, whose order, uneven filling of the orbitals or slight distortion can give a site a gradient or an asymmetry that the structure's symmetry forbids. Where it makes a site's atoms differ, the largest is given.", "The remaining notes are on the crystal's structure and ground state.", "r²SCAN puts the magnetic metals Cr, Fe and Co too low in energy beside many of their compounds, so one that has been made can seem unstable, most of all where that element is among its competing phases.", "r²SCAN can give a metal moments that are too large, or that the real one lacks, and can choose the wrong order."], "caution": "Some of these results are doubtful; see the notes after them.", "structure": {"cell": {"a": 5.525, "b": 7.798, "c": 3.872}, "sites": [["Fe", "2a", 0, 0, 0], ["Fe", "4e", 0.25, 0.25, 0], ["Fe", "4h", 0.2584, 0, 0.5], ["Si", "2b", 0.5, 0, 0], ["Si", "4j", 0, 0.2431, 0.5]], "relaxed_in": "r²SCAN", "starting_structure": "a calculated one from the Alexandria database"}, "values": {"sites": {"Fe1": {"Vzz_1e21_V_per_m2": -0.71, "asymmetry": 0.94, "Vzz_axis": "along b"}, "Fe2": {"Vzz_1e21_V_per_m2": -0.84, "asymmetry": 0.95, "Vzz_axis": "along c"}, "Fe3": {"Vzz_1e21_V_per_m2": -1.91, "asymmetry": 0.66, "Vzz_axis": "along a"}, "Si1": {"Vzz_1e21_V_per_m2": -1.83, "asymmetry": 0.96}, "Si2": {"Vzz_1e21_V_per_m2": 0.92, "asymmetry": 0.54}}}, "ground_state": {"method": "r²SCAN", "program": "dft", "energy_above_hull_meV_per_atom": 38, "magnetic_order": "antiferromagnetic"}, "notes_on_the_results": {"notes": ["By Löwdin's projections, Fe1's d orbitals hold 6.63 electrons, and dxy + dx²−y² − (dxz + dyz)/2 − dz² is 0.00, with z along the axis of Vzz; Fe2's d orbitals hold 7.17 electrons, and dxy + dx²−y² − (dxz + dyz)/2 − dz² is −0.08, with z along the axis of Vzz; Fe3's d orbitals hold 7.16 electrons, and dxy + dx²−y² − (dxz + dyz)/2 − dz² is −0.07, with z along the axis of Vzz. These counts move charge from anions to cations, so they compare only between sites with like neighbours, and to about 0.03 electron. A positive imbalance makes Vzz more positive, but uneven p orbitals, which aren't counted, often outweigh it.", "At Si1 and Si2, a coarser mesh of k-points may change the gradient by up to a quarter, or by 0.04 × 10²¹ V/m² where it is small.", "Where the asymmetry is near 1, Vzz's sign and axis say little.", "The remaining notes are on the crystal's structure and ground state.", "Another structure of this formula, a measured one (COD 9009219) in space group P6_3/mcm, lies 31 meV per atom below the crystal."]}, "run_times": {"this_property": ["r²SCAN single point with electric field gradients, 2 runs (16 atoms, spin-polarised): 2.2 min (1,056 k-points) and 2.8 min (540 k-points) on 16 vCPUs.", "r²SCAN single point (16 atoms, 640 k-points, spin-polarised): 69 s on 16 vCPUs (AMD EPYC).", "Together these used 98 vCPU-minutes."]}}